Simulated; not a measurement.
{"formula": "V2MnFe", "space_group": "P4/mmm", "property": "relaxed structure and formation energy", "method": {"name": "r²SCAN", "program": "dft", "known_error": "On magnetic metals in our tests, it missed measured formation enthalpies by 0.08 eV per atom and volumes by 2% on average. Its competing phases and elements may have used any of our builds. Put on one zero, their energies agreed within 0.13 meV per atom in nine of ten, but about one magnetic run in fifty ended in another state."}, "notes": ["A learned potential took the relaxation's first steps, and DFT finished it. No distortion of lower symmetry was looked for, except any that an order of spins or orbitals brings, so the crystal may be unstable against one.", "The hull is built from a list of measured and predicted phases of these elements, in the same method. Most of those were relaxed by a learned potential and then loosely by DFT, which in a few left the potential's cell as it was.", "In our tests the cohesive energies of 22 transition metals missed by 0.4 eV per atom on average, and a compound carries its elements' errors in proportion.", "The states at the Fermi level are averaged over about 0.1 eV.", "The formation energy is relative to bcc V, antiferromagnetic δ-Mn (lower in r²SCAN than its usual form) and ferromagnetic bcc Fe.", "r²SCAN puts the magnetic metals Cr, Fe and Co too low in energy beside many of their compounds, so one that has been made can seem unstable, most of all where that element is among its competing phases. In our tests, the formation energies of CoSb, Co₂P, Zr₂Co, HfCo₂, FeGe, FeSi and Cr₃Si lay about 0.1 to 0.2 eV per atom above measured ones, but those of Pt's alloys with Cr or Fe (CrPt₃, FePt, FePt₃ and Fe₃Pt) lay about as far below.", "r²SCAN can give a metal moments that are too large, or that the real one lacks, and can choose the wrong order.", "r²SCAN's large moments on V made several metals' volumes over 5% too large in our tests."], "structure": {"cell": {"a": 4.217, "c": 2.976}, "sites": [["V", "2e", 0, 0.5, 0.5], ["Mn", "1a", 0, 0, 0], ["Fe", "1c", 0.5, 0.5, 0]], "relaxed_in": "r²SCAN", "before_relaxation": {"source": "a calculated one from the Alexandria database", "space_group": "P4/mmm", "cell": {"a": 4.048, "c": 2.884}, "sites": [["V", "2e", 0, 0.5, 0.5], ["Mn", "1a", 0, 0, 0], ["Fe", "1c", 0.5, 0.5, 0]]}}, "values": {"formation_energy_eV_per_atom": -0.152, "energy_above_hull_meV_per_atom": 14, "cohesive_energy_eV_per_atom": 4.46, "band_gap_eV": 0.0, "states_at_fermi_level_per_eV_per_atom": 0.4, "unenhanced_sommerfeld_coefficient_mJ_per_K2_per_mol_of_atoms": 0.95, "density_g_per_cm3": 6.67, "volume_Å3_per_atom": 13.23, "magnetic_order": "ferrimagnetic", "kind_of_order_is_decided_in_this_method": true, "net_moment_μB_per_formula_unit": 0.97, "dimensions_of_bonding": 3, "is_polar": false, "nearest_neighbours_Å": {"V–Fe": 2.58, "V–Mn": 2.58}, "neighbours": {"V": "4 Mn at 2.58 Å, 4 Fe at 2.58 Å and 6 V at 2.98 Å", "Mn": "8 V at 2.58 Å, 2 Mn at 2.98 Å and 4 Fe at 2.98 Å", "Fe": "8 V at 2.58 Å, 2 Fe at 2.98 Å and 4 Mn at 2.98 Å"}, "lowest_mixture_of_other_formulas": [{"formula": "VMn", "space_group": "Pm-3m", "share_of_atoms": 0.5, "formation_energy_eV_per_atom": -0.224, "structure_is_from": "the Materials Project"}, {"formula": "VFe2", "space_group": "I4/mmm", "share_of_atoms": 0.3, "formation_energy_eV_per_atom": -0.127, "structure_is_by_analogy": true}, {"formula": "V3Fe", "space_group": "P4/mmm", "share_of_atoms": 0.2, "formation_energy_eV_per_atom": -0.085, "structure_is_by_analogy": true}], "energy_above_that_mixture_meV_per_atom": 14}, "notes_on_the_results": {"notes": ["Another structure of this formula, one from the Materials Project in space group Fm-3m, lies 1 meV per atom above the crystal, which counts as a tie, and has nearly the same volume."]}, "run_times": {"relaxation_and_ground_state": ["The learned potential PET-OMat, first guess at the structure, which DFT may not use (4 atoms): 13 s on 4 vCPUs (AMD EPYC).", "r²SCAN single point (4 atoms, 180 k-points, spin-polarised): 11 s on 4 vCPUs (Intel Xeon).", "r²SCAN relaxation, 2 runs (4 atoms): 7 s (686 k-points, 6 steps) and 21 s (784 k-points, spin-polarised, 7 steps) on 4 vCPUs.", "r²SCAN relaxation, 2 runs (4 atoms): 10 s (4,536 k-points, 5 steps) and 22 s (3,872 k-points, spin-polarised, 6 steps) on 16 vCPUs (Intel Xeon).", "r²SCAN single point, 13 runs (light settings): from 4 s (4 atoms, 800 k-points, spin-polarised) to 22 s (8 atoms, 400 k-points, spin-polarised) on 4 vCPUs, summing to 2.1 min.", "r²SCAN single point (8 atoms, 8×8×8 k-mesh, spin-polarised, light settings): 5 s on 16 vCPUs (AMD EPYC).", "r²SCAN single point with band energies (4 atoms, 3,872 k-points, bands at 354 k-points, spin-polarised): 5 s on 16 vCPUs (AMD EPYC).", "Together these used 23 vCPU-minutes."]}}